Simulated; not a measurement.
{"formula": "NaNpGeO5", "space_group": "C2/c", "property": "magnetic ground state among collinear orders", "method": {"name": "r²SCAN", "program": "dft", "known_error": "On compounds of Ce, Yb and the actinides in our tests, it told rightly whether a magnet has a net moment or is an antiferromagnet in 29 of 41, and gave moments to 30 of 43 that have no magnetic order."}, "notes": ["The moments are spins alone, and a site's is that within a sphere whose radius is about 0.4 of its atom's shortest bond.", "A label such as O3 counts that element's sites, in the structure's order.", "The values with spin–orbit coupling rest on a further run, with no atom moved and the spins started along c. All the others leave it out. A small change in an actinide's spin doesn't show that the coupling matters little.", "A partly filled 5f shell has several states in r²SCAN, and a calculation can end in one that is up to 0.1 eV per atom above the lowest, with another gap and another ranking of the magnetic orders.", "The moments on neptunium are the spins alone, without the orbital moment, which opposes the spin and is usually as large or larger. The real moments on neptunium, and their order, may be quite different, or they may vanish.", "r²SCAN puts the filled 5f levels of neptunium too high and the empty ones too low, so the real gap may be much wider than r²SCAN's, as it was by 1.5 to 2 eV in our tests of three dioxides.", "With spin–orbit coupling a gap in r²SCAN is usually too narrow, so it needn't be nearer the real one than the gap without."], "caution": "Some of these results are doubtful; see the notes after them.", "values": {"magnetic_order": "antiferromagnetic", "kind_of_order_is_decided_in_this_method": true, "net_moment_μB_per_formula_unit": 0.0, "site_moments_μB": {"Np": [1.8, -1.8], "O3": [0.03, -0.03]}, "with_spin_orbit": {"sizes_of_spin_moments_μB": {"Np": 1.69}}, "without_it_on_the_same_k_points": {"sizes_of_spin_moments_μB": {"Np": 1.8}}, "list_of_orders": [{"order": "spins opposed in all of the Np–Np pairs at 3.90 Å and half at 5.82 Å", "energy_meV_per_magnetic_atom": -2.4}, {"order": "the ground state's order (spins opposed in all of the Np–Np pairs at 3.90 Å and none at 5.82 Å)", "energy_meV_per_magnetic_atom": -2.2}, {"order": "spins opposed in all of the Np–Np pairs at 3.90 Å and all at 5.82 Å", "energy_meV_per_magnetic_atom": -1.6}, {"order": "spins opposed in half of the Np–Np pairs at 3.90 Å and none at 5.82 Å", "energy_meV_per_magnetic_atom": -0.2}, {"order": "parallel spins", "energy_meV_per_magnetic_atom": 0}]}, "structure": {"cell": {"a": 6.988, "b": 9.324, "c": 7.798, "beta": 113.67}, "sites": [["Na", "4e", 0, 0.3325, 0.25], ["Np", "4a", 0, 0, 0], ["Ge", "4e", 0, 0.6817, 0.25], ["O", "4e", 0, 0.0781, 0.25], ["O", "8f", 0.1107, 0.2109, 0.6293], ["O", "8f", 0.1818, 0.4364, 0.9092]], "relaxed_in": "r²SCAN", "starting_structure": "a calculated one from the Alexandria database"}, "ground_state": {"method": "r²SCAN", "program": "dft", "energy_above_hull_meV_per_atom": 45}, "notes_on_the_results": {"notes": ["By their coarse meshes of k-points, the list's energies can be several meV off.", "Spins are opposed in all of the Np–Np pairs at 3.90 Å. The spins form alternating (001) layers, 3.6 Å apart.", "This is the lowest state found from nine collinear starts. The list's distances and energies, per Np, are from rougher runs with fewer k-points, on the structure relaxed from parallel spins. With the two compared states relaxed and with the full k-points, this state lies 2.6 meV per Np below parallel spins. The order that is lowest in the list has no final run to set against this one, so the pattern of the opposed spins is in doubt. The list leaves out further states, from +0.3 up."]}}